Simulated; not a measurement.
{"formula": "SrZr4(AsO4)6", "space_group": "R-3", "property": "Seebeck coefficient against doping and temperature", "of": {"carriers": "holes"}, "method": {"name": "Boltzmann equation at a constant relaxation time, on r²SCAN's bands with spin–orbit coupling", "program": "The DFT code and BoltzTraP2 26.3.1", "known_error": "In our only tests with gaps over 1 eV in r²SCAN, on three oxides and TiCoSb, whose gaps reach 2.2 eV, it fell short of all 14 measured coefficients, typically by a third. Our checks add no k-points between the lines that a note describes, so a value can occasionally be off by several times what they show, above all where many bands cross near an edge, as in a supercell."}, "notes": ["Each mass is that of one parabolic band with as many holes and the same conductivity or Seebeck coefficient.", "The values without an axis are for grains of all orientations side by side.", "While one sign of carrier conducts, the coefficient depends on how the relaxation time changes with energy, and not on its length. The second set of values has scattering in proportion to the density of states, which in doped crystals missed measurements by more, nearly always falling short, and sometimes had the wrong sign.", "Doping only moves the Fermi level in the static crystal's bands, which is crude at 10²¹ per cm³. Phonon drag and polarons are left out, and whether the crystal can be so doped or so heated isn't calculated.", "The remaining notes are on the crystal's structure and ground state.", "The gap in r²SCAN is typically 20 to 30% too narrow, by our tests."], "caution": "Some of these results are doubtful; see the notes after them.", "values": {"net_doping_per_cm3": [1e+18, 1e+19, 1e+20, 1e+21], "seebeck_coefficient_microvolt_per_K": {"300 K": [785, 587, 388, 184], "600 K": [825, 626, 428, 228], "900 K": [871, 672, 474, 277]}, "seebeck_coefficient_with_scattering_by_density_of_states_microvolt_per_K": {"300 K": [807, 608, 410, 206], "600 K": [852, 654, 455, 256], "900 K": [889, 690, 492, 294]}, "seebeck_coefficient_by_axis_microvolt_per_K": {"a": {"300 K": [790, 591, 393, 191], "600 K": [838, 640, 442, 243], "900 K": [886, 688, 490, 293]}, "c": {"300 K": [780, 582, 383, 176], "600 K": [808, 609, 410, 208], "900 K": [847, 649, 450, 252]}}, "conductivity_over_relaxation_time_1e18_per_ohm_m_s": {"300 K": [0.00091, 0.0091, 0.09, 0.83], "600 K": [0.00057, 0.0057, 0.056, 0.53], "900 K": [0.00044, 0.0044, 0.044, 0.42]}, "conductivity_over_relaxation_time_by_axis_1e18_per_ohm_m_s": {"a": {"300 K": [0.00071, 0.0071, 0.071, 0.65], "600 K": [0.00048, 0.0048, 0.047, 0.45], "900 K": [0.0004, 0.004, 0.04, 0.39]}, "c": {"300 K": [0.0013, 0.013, 0.13, 1.2], "600 K": [0.00074, 0.0074, 0.074, 0.68], "900 K": [0.00053, 0.0052, 0.052, 0.49]}}, "fermi_level_below_the_valence_band_top_eV": {"300 K": [-0.21, -0.15, -0.09, -0.02], "600 K": [-0.44, -0.32, -0.2, -0.07], "900 K": [-0.68, -0.5, -0.32, -0.14]}, "conductivity_mass_in_electron_masses": {"300 K": [31, 31, 31, 34], "600 K": [50, 50, 50, 54], "900 K": [64, 64, 64, 67]}, "seebeck_mass_in_electron_masses": {"300 K": [9.6, 9.6, 9.5, 8.3], "600 K": [6.5, 6.5, 6.5, 6.1], "900 K": [6.2, 6.2, 6.2, 6.1]}, "highest_power_factor_over_relaxation_time_1e10_W_per_m_K2_s": {"300 K": 2.8, "600 K": 2.7, "900 K": 3.2}, "doping_at_that_power_factor_per_cm3": {"300 K": 8e+20, "600 K": 1e+21, "900 K": 1e+21}, "seebeck_coefficient_at_that_power_factor_microvolt_per_K": {"300 K": 202, "600 K": 228, "900 K": 277}, "gap_of_these_bands_eV": 5.16}, "structure": {"cell": {"a": 8.992, "c": 24.056}, "sites": [["Sr", "3a", 0, 0, 0], ["Zr", "6c", 0, 0, 0.1469], ["Zr", "6c", 0, 0, 0.3561], ["As", "18f", 0.0073, 0.287, 0.7477], ["O", "18f", 0.0131, 0.1811, 0.0862], ["O", "18f", 0.0019, 0.8111, 0.192], ["O", "18f", 0.0727, 0.2191, 0.4016], ["O", "18f", 0.0805, 0.216, 0.696]], "relaxed_in": "r²SCAN", "starting_structure": "a calculated one from the Materials Project"}, "ground_state": {"method": "r²SCAN", "program": "dft", "energy_above_hull_meV_per_atom": 0, "magnetic_order": "none"}, "notes_on_the_results": {"notes": ["The holes are so heavy that they may hop rather than move in bands, which the calculation assumes.", "The bands have a gap of 5.16 eV, against a gap of 5.16 eV without spin–orbit coupling.", "Within 0.3 eV of their top, the valence bands have maxima at the zone-boundary point k = (0, 0.5, 1) (one valley), at Γ (one valley, 0.01 eV lower), at a point near k = (0.67, −0.35, 0.21) (2 valleys, 0.08 eV lower), at the zone-boundary point k = (0, 0, 1.5) (one valley, 0.13 eV lower) and further off at other points. Here k is in the reciprocal axes of the conventional cell. Valleys with a barrier of under 15 meV between them count as one. Where two bands cross, the interpolation can make the crossing look like a valley.", "The sums count the calculated bands' states within 1.2 eV of the band edges, with BoltzTraP2's limit on the Fermi function's argument (fd._FD_XMAX) set to 60. For the second set, our script finds the mean squared velocity at each energy in bins of 0.005 meV, on up to eight randomly shifted k-meshes.", "BoltzTraP2 interpolated the bands from 131 k-points that symmetry leaves distinct, and misses further points near the edges by about 3 meV. The crystal's lattice planes lie up to 8.0 Å apart, so each k-point near a band edge was put on a line of 12 across the zone, at right angles to those planes. As a check, the sums were repeated with lines of half as many, and with a Fourier series that is smoother from one line to the next, each time with other random shifts. That changes the given tables of Seebeck coefficients and conductivities by 5% or less, with a coefficient's size taken as at least 86 μV/K and at most 500.", "The highest power factor is sought among the dopings of 10¹⁷ to 10²¹ per cm³ that give the coefficient the carriers' own sign, and leave the Fermi level within 0.5 eV of the gap. At 600 and 900 K it is still rising at one of those limits."]}, "run_times": {"this_property": ["r²SCAN+SOC single point with band energies, 2 runs (35 atoms, 16 k-points): 29 s (bands at 15 k-points) and 74 s (bands at 46 k-points) on 16 vCPUs (AMD EPYC).", "r²SCAN+SOC single point with band energies (35 atoms, 16 k-points, bands at 108 k-points): 4.7 min on 16 vCPUs (Intel Xeon).", "BoltzTraP2, band interpolation and Boltzmann transport, 3 runs (35 atoms, 40 bands): from 30 s (66 irreducible k-points) to 33 s (131 irreducible k-points) on 4 vCPUs (Intel Xeon), summing to 94 s.", "BoltzTraP2, band interpolation and search for valleys (35 atoms, 40 bands, 29 irreducible k-points): 3 s on 4 vCPUs (AMD EPYC).", "Together these used 1.8 vCPU-hours."]}}